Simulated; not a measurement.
{"formula": "MgZn3W4O16", "space_group": "P2", "property": "Seebeck coefficient against doping and temperature", "of": {"carriers": "electrons"}, "method": {"name": "Boltzmann equation at a constant relaxation time, on r²SCAN's bands with spin–orbit coupling", "program": "The DFT code and BoltzTraP2 26.3.1", "known_error": "In our only tests with gaps over 1 eV in r²SCAN, on three oxides and TiCoSb, whose gaps reach 2.2 eV, it fell short of all 14 measured coefficients, typically by a third."}, "notes": ["BoltzTraP2 interpolated the bands from 274 k-points that symmetry leaves distinct, and misses further points near the edges by about 1 meV.", "Each mass is that of one parabolic band with as many electrons and the same conductivity or Seebeck coefficient.", "The values without an axis are for grains of all orientations side by side. In so low a symmetry the axes are the conductivity's principal ones, which are found anew at each doping and temperature.", "While one sign of carrier conducts, the coefficient depends on how the relaxation time changes with energy, and not on its length. The second set of values has scattering in proportion to the density of states, which in doped crystals missed measurements by more, nearly always falling short, and sometimes had the wrong sign.", "The highest power factor is sought among the dopings of 10¹⁷ to 10²¹ per cm³ that give the coefficient the carriers' own sign, and leave the Fermi level within 0.5 eV of the gap.", "Doping only moves the Fermi level in the static crystal's bands, which is crude at 10²¹ per cm³. Phonon drag and polarons are left out, and whether the crystal can be so doped or so heated isn't calculated.", "The remaining notes are on the crystal's structure and ground state.", "In a wide-gap oxide of Ti, V, Nb, Ta, Mo or W, the gap in r²SCAN is typically 0 to 15% below the measured edge of absorption, by our tests."], "values": {"net_doping_per_cm3": [1e+18, 1e+19, 1e+20, 1e+21], "seebeck_coefficient_microvolt_per_K": {"300 K": [-574, -377, -193, -67], "600 K": [-680, -483, -289, -123], "900 K": [-740, -542, -346, -163]}, "seebeck_coefficient_with_scattering_by_density_of_states_microvolt_per_K": {"300 K": [-505, -309, -128, -15], "600 K": [-602, -405, -212, -48], "900 K": [-664, -466, -269, -88]}, "seebeck_coefficient_by_axis_microvolt_per_K": {"best conducting": {"300 K": [-576, -380, -195, -65], "600 K": [-678, -480, -286, -114], "900 K": [-731, -533, -336, -149]}, "second": {"300 K": [-578, -381, -196, -67], "600 K": [-680, -482, -288, -120], "900 K": [-738, -540, -344, -164]}, "third": {"300 K": [-559, -362, -178, -72], "600 K": [-690, -493, -302, -158], "900 K": [-770, -572, -377, -195]}}, "conductivity_over_relaxation_time_1e18_per_ohm_m_s": {"300 K": [0.015, 0.15, 1.4, 10], "600 K": [0.011, 0.11, 1.1, 8.5], "900 K": [0.0083, 0.083, 0.81, 6.7]}, "conductivity_over_relaxation_time_by_axis_1e18_per_ohm_m_s": {"best conducting": {"300 K": [0.021, 0.21, 2.0, 15], "600 K": [0.016, 0.16, 1.6, 12], "900 K": [0.012, 0.12, 1.1, 9.1]}, "second": {"300 K": [0.016, 0.16, 1.5, 12], "600 K": [0.012, 0.12, 1.2, 9.5], "900 K": [0.0091, 0.09, 0.88, 7.4]}, "third": {"300 K": [0.0074, 0.073, 0.67, 3.9], "600 K": [0.0053, 0.053, 0.51, 4.0], "900 K": [0.0043, 0.043, 0.42, 3.7]}}, "fermi_level_above_the_conduction_band_bottom_eV": {"300 K": [-0.11, -0.05, 0.02, 0.15], "600 K": [-0.28, -0.16, -0.04, 0.12], "900 K": [-0.49, -0.31, -0.13, 0.07]}, "conductivity_mass_in_electron_masses": {"300 K": [1.9, 1.9, 2.0, 2.8], "600 K": [2.5, 2.5, 2.6, 3.3], "900 K": [3.4, 3.4, 3.5, 4.2]}, "seebeck_mass_in_electron_masses": {"300 K": [1.9, 1.9, 1.9, 2.3], "600 K": [2.1, 2.1, 2.2, 2.3], "900 K": [2.3, 2.3, 2.3, 2.3]}, "highest_power_factor_over_relaxation_time_1e10_W_per_m_K2_s": {"300 K": 5.8, "600 K": 14, "900 K": 18}, "doping_at_that_power_factor_per_cm3": {"300 K": 3e+20, "600 K": 6e+20, "900 K": 8e+20}, "seebeck_coefficient_at_that_power_factor_microvolt_per_K": {"300 K": -132, "600 K": -157, "900 K": -177}, "gap_of_these_bands_eV": 3.4}, "structure": {"cell": {"a": 6.757, "b": 5.714, "c": 6.815, "beta": 92.84}, "sites": [["Mg", "1a", 0, 0.0008, 0], ["Zn", "1d", 0.5, 0.0108, 0.5], ["Zn", "2e", 0.2513, 0.6512, 0.7499], ["W", "1b", 0, 0.1482, 0.5], ["W", "1c", 0.5, 0.1477, 0], ["W", "2e", 0.2488, 0.5138, 0.2502], ["O", "2e", 0.0456, 0.7092, 0.1969], ["O", "2e", 0.0491, 0.2247, 0.2353], ["O", "2e", 0.2012, 0.4382, 0.5156], ["O", "2e", 0.2047, 0.9552, 0.5519], ["O", "2e", 0.2957, 0.9554, 0.9484], ["O", "2e", 0.2981, 0.4375, 0.985], ["O", "2e", 0.4517, 0.2255, 0.2651], ["O", "2e", 0.4536, 0.7066, 0.3018]], "relaxed_in": "r²SCAN", "starting_structure": "a guess, made by putting other elements into another crystal's structure, and relaxing or resizing it with learned potentials"}, "ground_state": {"method": "r²SCAN", "program": "dft", "energy_above_hull_meV_per_atom": 0, "magnetic_order": "none"}, "notes_on_the_results": {"notes": ["The bands have a gap of 3.40 eV, against a gap of 3.41 eV without spin–orbit coupling.", "Within 0.3 eV of their bottom, the conduction bands have minima at the zone-boundary point k = (0, 0.5, 0) (one valley), at the zone-boundary point k = (0, 0.5, 0.5) (one valley, in one spin–orbit branch, 0.19 eV higher), at the zone-boundary point k = (0, 0.5, 0.5) (one valley, in one spin–orbit branch, 0.24 eV higher) and at the zone-boundary point k = (0.5, 0.5, 0) (one valley, in one spin–orbit branch, 0.27 eV higher). Here k is in the reciprocal axes of the conventional cell. Valleys with a barrier of under 15 meV between them count as one. Where the coupling parts the spins, a valley that is named for a point may lie beside it."]}, "run_times": {"this_property": ["r²SCAN+SOC single point with band energies, 3 runs (24 atoms, 36 k-points): from 56 s (bands at 50 k-points) to 2.1 min (bands at 132 k-points) on 16 vCPUs (Intel Xeon), summing to 4.8 min.", "BoltzTraP2, band interpolation and Boltzmann transport (24 atoms, 46 bands, 274 irreducible k-points): 7 s on 4 vCPUs (AMD EPYC).", "BoltzTraP2, band interpolation and search for valleys (24 atoms, 46 bands, 274 irreducible k-points): 2 s on 4 vCPUs (AMD EPYC).", "Together these used 78 vCPU-minutes."]}}